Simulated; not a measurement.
{"formula": "CoMn(PO4)2", "space_group": "P1", "property": "effective masses", "method": {"name": "r²SCAN+U without spin–orbit coupling or phonons, as the bare bands' conductivity masses, averaged over each edge's carriers at 300 K", "program": "The DFT code and BoltzTraP2 26.3.1"}, "notes": ["A carrier's mass is the harmonic mean over directions.", "The distance to the next band is the least at one k-point, among the states within 0.1 eV of the edge.", "A density-of-states mass is that of one band with both spins which would hold as many carriers.", "The moments are held in their order, which a real crystal may have lost at 300 K. Another order, even of nearly the same energy, can halve or double a heavy mass.", "Values are capped at 50 mₑ. A heavier mass is only rough, and the interpolation's noise can make it far too light.", "These masses can depend strongly on the U, and with the same U two codes differed by a quarter in one of our tests. Real carriers in such a crystal may hop as small polarons, which are left out.", "Coordinates of k are in the reciprocal axes of the conventional cell.", "The remaining notes are on the crystal's structure and ground state.", "In our tests on oxides, the gap in r²SCAN with a U missed measured ones by 0.5 eV on average, and was about as often too wide as too narrow.", "r²SCAN+U can choose the wrong magnetic order, or give one to a crystal that really has none.", "With a U, an order of the d orbitals can distort a crystal far more than it really does."], "caution": "Some of these results are doubtful; see the notes after them.", "values": {"electron_mass_mₑ": 5.6, "electron_masses_by_direction_mₑ": {"at 5° from [101]": 3.3, "at 6° from [10−1]": 4.5, "at 2° from the normal to the ac plane": "over 50"}, "electron_density_of_states_mass_mₑ": 3.4, "effective_density_of_conduction_states_at_300_K_per_cm3": 1.6e+20, "conduction_bottom_at": "zone-boundary point k = (0, 0.5, 0)", "distance_to_the_next_conduction_band_of_its_spin_eV": 0.02, "distance_to_the_conduction_bottom_of_the_other_spin_eV": 0.3, "hole_mass_mₑ": 3.5, "hole_masses_by_direction_mₑ": {"at 16° from the normal to the ac plane": 1.6, "at 17° from [10−1]": 4.7, "at 7° from [101]": 21}, "hole_density_of_states_mass_mₑ": 2.6, "effective_density_of_valence_states_at_300_K_per_cm3": 1.1e+20, "valence_top_at": "zone-boundary point k = (0.5, −0.5, 0)", "distance_to_the_next_valence_band_of_its_spin_eV": 0.72, "distance_to_the_valence_top_of_the_other_spin_eV": 0.8}, "structure": {"cell": {"a": 8.272, "b": 8.354, "c": 8.419, "alpha": 119.37, "beta": 90.67, "gamma": 118.82}, "sites": [["Co", "1a", 0, 0, 0], ["Co", "1a", 0.1397, 0.7131, 0.8568], ["Co", "1a", 0.6463, 0.7164, 0.362], ["Mn", "1a", 0.2854, 0.4302, 0.7184], ["Mn", "1a", 0.5013, 0.9977, 0.4996], ["Mn", "1a", 0.781, 0.4257, 0.2148], ["P", "1a", 0.1062, 0.9318, 0.6121], ["P", "1a", 0.1877, 0.5095, 0.1108], ["P", "1a", 0.3913, 0.2144, 0.3206], ["P", "1a", 0.5953, 0.9136, 0.8108], ["P", "1a", 0.6835, 0.4969, 0.8945], ["P", "1a", 0.8941, 0.2141, 0.4017], ["O", "1a", 0.0258, 0.5366, 0.1668], ["O", "1a", 0.0565, 0.3908, 0.6029], ["O", "1a", 0.0969, 0.891, 0.7723], ["O", "1a", 0.1561, 0.1641, 0.6911], ["O", "1a", 0.1593, 0.2954, 0.0569], ["O", "1a", 0.2079, 0.5454, 0.9438], ["O", "1a", 0.2294, 0.0321, 0.124], ["O", "1a", 0.262, 0.8985, 0.535], ["O", "1a", 0.3229, 0.3284, 0.4808], ["O", "1a", 0.3905, 0.6959, 0.2748], ["O", "1a", 0.393, 0.7248, 0.7846], ["O", "1a", 0.4638, 0.0952, 0.3583], ["O", "1a", 0.5272, 0.5343, 0.8586], ["O", "1a", 0.5547, 0.4017, 0.3101], ["O", "1a", 0.5804, 0.8838, 0.6117], ["O", "1a", 0.6207, 0.1226, 0.9683], ["O", "1a", 0.6388, 0.2713, 0.7343], ["O", "1a", 0.6904, 0.5248, 0.0914], ["O", "1a", 0.7279, 0.0357, 0.4237], ["O", "1a", 0.7596, 0.887, 0.8424], ["O", "1a", 0.8383, 0.3477, 0.3714], ["O", "1a", 0.8829, 0.6721, 0.9109], ["O", "1a", 0.9074, 0.7692, 0.4546], ["O", "1a", 0.9497, 0.0843, 0.2428]], "relaxed_in": "r²SCAN+U (U = 2.3 eV on Co and 1.7 eV on Mn)", "starting_structure": "a calculated one from the Materials Project"}, "ground_state": {"method": "r²SCAN+U", "program": "dft", "energy_above_hull_meV_per_atom": 34, "magnetic_order": "ferrimagnetic", "kind_of_order_is_decided_in_this_method": false}, "notes_on_the_results": {"notes": ["Electrons, whose edge lies at the zone-boundary point k = (0, 0.5, 0): 3.31 mₑ at 5° from [101], 4.50 at 6° from [10−1] and 110 at 2° from the normal to the ac plane, with a harmonic mean of 5.63. Their density-of-states mass, that of one band with both spins which would hold as many carriers as all their valleys do, is 3.43 mₑ. At the edge's own wavevector, the next band of its spin lies 0.09 eV higher. Among the states within 0.1 eV of the edge, that vertical distance falls to about 0.02 eV. The other spin's edge lies about 0.30 eV higher.", "The gap of these bands, 0.77 eV, is well under HSE06's, 2.09, but HSE06 can overstate the gaps of such compounds, so either may be the nearer.", "The remaining notes are on the crystal's structure and ground state.", "The crystal's relaxation began in space group R3 with 36 atoms in the primitive cell, and didn't keep that symmetry.", "The magnetic order is undecided, since the lowest states are too close to rank with confidence."], "on_the_method": {"known_error": "We have no test on magnets or on bands as narrow as its electrons' and holes', whose masses depend strongly on the functional and the U, and whose real carriers often hop as small polarons."}}, "run_times": {"this_property": ["r²SCAN+U single point with band energies, 5 runs (36 atoms, 120 k-points, spin-polarised): from 2.8 min (bands at 63 k-points) to 12 min (bands at 320 k-points) on 16 vCPUs (Intel Xeon), summing to 35 min.", "BoltzTraP2, band interpolation and Boltzmann transport (36 atoms, 6 bands, 594 irreducible k-points): 7 s on 4 vCPUs (Intel Xeon).", "Together these used 9.4 vCPU-hours."]}}